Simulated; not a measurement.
{"formula": "YPd2Ga3", "space_group": "P6/mmm", "property": "surface energy and work function", "of": {"face": "(1 0 -1 1)", "terminations": ["YGa2, with Pd at 1.04 Å beneath it as cut", "Pd, with Ga at 0.52 Å beneath it as cut"]}, "method": {"name": "r²SCAN on a slab", "program": "dft", "known_error": "In our r²SCAN tests, work functions were 0.2 eV too low on average and up to 0.7 (37 faces of 16 crystals), and five elements' mean surface energies within 21% of measurement; compounds' are untested."}, "notes": ["The surface stress is rough: in our test on one face of a metal, it went from 0.8 to 1.9 N/m with the mesh and the thickness.", "The slab's two sides differ, so its energy and stress are their means, and any pair of numbers is in the order of the terminations.", "The slab is bare and stoichiometric. A learned potential (PET-OMat) chose its cut and starting positions, from which r²SCAN relaxed it, with its middle held. A reconstruction may have been missed, and no other thickness was tried."], "values": {"mean_surface_energy_J_per_m2": 1.47, "work_function_eV": [3.86, 4.39], "mean_tensile_surface_stress_averaged_over_directions_N_per_m": 1.9, "outer_atoms_move_out_from_slab_middle_A": [{"Y": -0.24, "Ga": 0.09}, {"Pd": -0.17}]}, "structure": {"cell": {"a": 5.308, "c": 4.245}, "sites": [["Y", "1a", 0, 0, 0], ["Pd", "2c", "1/3", "2/3", 0], ["Ga", "3g", 0.5, 0, 0.5]], "relaxed_in": "r²SCAN", "starting_structure": "a calculated one from the Alexandria database", "slab": {"atoms": 30, "thickness_A": 15.6, "surface_cell": {"a": 5.31, "b": 6.8, "gamma": 67.0}}}, "ground_state": {"method": "r²SCAN", "program": "dft", "energy_above_hull_meV_per_atom": 7, "magnetic_order": "none"}, "notes_on_the_results": {"notes": ["The cut breaks 18.1 Pd–Ga (2.62 Å), 18.1 Y–Ga (3.40 Å), 9.0 Y–Pd (3.06 Å), 6.0 Ga–Ga (2.65 Å) and 3.0 Pd–Pd (3.06 Å) bonds per nm², for the two new faces together.", "Another cut of this face gives 1.45 J/m², as the mean of its two sides.", "Another cut of this face gives 1.46 J/m²."]}, "run_times": {"this_property": ["The learned potential PET-OMat, first guess at the structure, which DFT may not use (6 atoms): 7 s on 4 vCPUs (Intel Xeon).", "The learned potential PET-OMat, screening and relaxations of candidate slabs, 3 runs (at most 112 atoms): from 54 s (1 face) to 6.0 min (12 faces) on 16 vCPUs (AMD EPYC), summing to 8.6 min.", "r²SCAN relaxation in a fixed cell, 6 runs (cell with vacuum): from 21 s (24 atoms, 49 k-points, 7 steps) to 5.8 min (60 atoms, 24 k-points, 5 steps) on 16 vCPUs, summing to 13 min.", "r²SCAN single point, 9 runs: from 17 s (24 atoms, 121 k-points, cell with vacuum) to 4.6 min (60 atoms, 48 k-points, cell with vacuum) on 16 vCPUs, summing to 14 min.", "r²SCAN single point, 3 runs (6 atoms): from 22 s (1,936 k-points) to 87 s (2,541 k-points) on 4 vCPUs (Intel Xeon), summing to 3.0 min.", "Together these used 9.6 vCPU-hours.", "These runs were for 6 cuts of its faces together."]}}